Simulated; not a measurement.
{"formula": "C8HF7N2", "space_group": "P3_2", "property": "electric field gradients and quadrupole couplings", "method": {"name": "r²SCAN+rVV10", "program": "dft", "known_error": "In our tests on 74 crystals, 83 quadrupole couplings of various elements lay typically 10% from the measured ones, and within 25% four times in five, though small ones can be far off."}, "notes": ["The gradients are for atoms at rest. Vzz is the tensor's principal value of largest size. A coupling is the size of eQVzz/h, for the isotope's tabulated quadrupole moment Q (Stone, IAEA, INDC(NDS)-0833, 2021). A site's number counts its element's sites in the structure's order.", "Our tests had no ²H, and no ¹⁴N in a molecule. Where water or a CH₃, NH₃ or NH₄ group turns, a measured coupling is an average, and can be far smaller.", "The remaining notes are on the crystal's structure and ground state.", "In a crystal of molecules, the gap in r²SCAN+rVV10 was typically 35 to 45% narrower than by G₀W₀ in our tests."], "caution": "Some of these results are doubtful; see the notes after them.", "structure": {"cell": {"a": 12.856, "c": 4.321}, "sites": [["C", "3a", 0.0111, 0.3196, 0], ["C", "3a", 0.0898, 0.2952, 0.1743], ["C", "3a", 0.2064, 0.3827, 0.3219], ["C", "3a", 0.2826, 0.0775, 0.2271], ["C", "3a", 0.3596, 0.1693, 0.0287], ["C", "3a", 0.4165, -0.0046, 0.2467], ["C", "3a", 0.4647, 0.1732, 0.9452], ["C", "3a", 0.4934, 0.0874, 0.0555], ["H", "3a", 0.1275, 0.0951, 0.3091], ["N", "3a", 0.052, 0.1785, 0.178], ["N", "3a", 0.1735, 0.0492, 0.343], ["F", "3a", 0.0867, 0.5302, 0.005], ["F", "3a", 0.0791, 0.7539, 0.8362], ["F", "3a", 0.1538, 0.7087, 0.4435], ["F", "3a", 0.1958, 0.4634, 0.4964], ["F", "3a", 0.331, 0.2482, 0.9175], ["F", "3a", 0.4999, 0.4042, 0.295], ["F", "3a", 0.5406, 0.2571, 0.7511]], "relaxed_in": "r²SCAN+rVV10", "starting_structure": "a measured one from the Crystallography Open Database"}, "values": {"sites": {"C1": {"Vzz_1e21_V_per_m2": 0.78, "asymmetry": 0.51}, "C2": {"Vzz_1e21_V_per_m2": -0.58, "asymmetry": 0.09}, "C3": {"Vzz_1e21_V_per_m2": -3.42, "asymmetry": 0.06}, "C4": {"Vzz_1e21_V_per_m2": -1.81, "asymmetry": 0.24}, "C5": {"Vzz_1e21_V_per_m2": 4.1, "asymmetry": 0.32}, "C6": {"Vzz_1e21_V_per_m2": 3.77, "asymmetry": 0.6}, "C7": {"Vzz_1e21_V_per_m2": 4.0, "asymmetry": 0.54}, "C8": {"Vzz_1e21_V_per_m2": 4.13, "asymmetry": 0.37}, "H": {"Vzz_1e21_V_per_m2": 2.58, "asymmetry": 0.22, "isotope": "2H", "quadrupole_coupling_size_MHz": 0.179, "highest_NQR_line_MHz": 0.144}, "N1": {"Vzz_1e21_V_per_m2": -8.65, "asymmetry": 0.67, "Vzz_axis": "at 38° to its shortest bond (to C)", "isotope": "14N", "quadrupole_coupling_size_MHz": 4.28, "highest_NQR_line_MHz": 3.92}, "N2": {"Vzz_1e21_V_per_m2": -7.17, "asymmetry": 0.89, "Vzz_axis": "at 90° to the line to its nearest atom, an H", "isotope": "14N", "quadrupole_coupling_size_MHz": 3.54, "highest_NQR_line_MHz": 3.44}, "F1": {"Vzz_1e21_V_per_m2": 28.8, "asymmetry": 0.16}, "F2": {"Vzz_1e21_V_per_m2": 27.4, "asymmetry": 0.04}, "F3": {"Vzz_1e21_V_per_m2": 27.7, "asymmetry": 0.04}, "F4": {"Vzz_1e21_V_per_m2": 27.6, "asymmetry": 0.04}, "F5": {"Vzz_1e21_V_per_m2": 28.9, "asymmetry": 0.11}, "F6": {"Vzz_1e21_V_per_m2": 29.1, "asymmetry": 0.12}, "F7": {"Vzz_1e21_V_per_m2": 28.9, "asymmetry": 0.15}}}, "ground_state": {"method": "r²SCAN+rVV10", "program": "dft", "energy_above_hull_meV_per_atom": 268, "magnetic_order": "none"}, "notes_on_the_results": {"notes": ["By Löwdin's projections, N1's p orbital along the axis of Vzz holds 1.52 electrons, and the two across it 1.12 each on average; N2's p orbital along the axis of Vzz holds 1.53 electrons, and the two across it 1.18 each on average. These counts move charge from anions to cations, so they compare only between sites with like neighbours, and to about 0.03 electron. In our tests such counts followed large changes of a gradient, but not always those of about 10%.", "Where the asymmetry is near 1, Vzz's sign and axis say little.", "The remaining notes are on the crystal's structure and ground state.", "Its volume ends 8% smaller and its cell's c ends 13% shorter than in the measured structure from which it began. The calculation leaves out thermal and zero-point expansion."]}, "run_times": {"this_property": ["r²SCAN+rVV10 single point with electric field gradients (54 atoms, 81 k-points): 24 s on 16 vCPUs (AMD EPYC).", "r²SCAN+rVV10 single point (54 atoms, 81 k-points): 64 s on 16 vCPUs (Intel Xeon).", "Together these used 23 vCPU-minutes."]}}